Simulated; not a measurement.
{"formula": "Rb2NpZrO6", "space_group": "Fm-3m", "property": "Bader charges", "method": {"name": "r²SCAN+U (U = 1 eV on Np), with Bader's analysis of the density", "program": "our DFT code", "known_error": "In our tests on over 100 crystals, our DFT code's and VASP's mean charges of an element differed by 0.01 e in the median, and by about 0.3 e at most, in perchlorates, where our DFT code's match a calculation with all the electrons."}, "notes": ["A Bader charge is not an oxidation state: in a salt it's usually smaller, and in an alloy it also counts how the atoms share the space.", "Our own script averages the atoms' charges, and gives any maximum of the density on a bond between two like atoms of a non-metal or metalloid to those atoms.", "The values leave out spin–orbit coupling.", "The remaining notes are on the crystal's structure and ground state.", "The ground state's moments on neptunium are the spins alone, without the orbital moments that spin–orbit coupling brings. The real moments on neptunium, and their order, may be quite different, or they may vanish.", "With spin–orbit coupling a gap in r²SCAN+U is usually too narrow, so it needn't be nearer the real one than the gap without.", "r²SCAN+U can choose the wrong magnetic order, or give one to a crystal that really has none."], "structure": {"cell": {"a": 8.416}, "sites": [["Rb", "8c", 0.25, 0.25, 0.25], ["Np", "4a", 0, 0, 0], ["Zr", "4b", 0.5, 0.5, 0.5], ["O", "24e", 0.2478, 0, 0]], "relaxed_in": "r²SCAN+U (U = 1 eV on Np)", "starting_structure": "a calculated one from the Alexandria database"}, "values": {"mean_charges_e": {"Rb": 0.84, "Np": 2.84, "Zr": 2.67, "O": -1.2}, "mean_basin_volumes_Å3": {"Rb": 20.8, "Np": 13.8, "Zr": 10.4, "O": 13.9}}, "ground_state": {"method": "r²SCAN+U", "program": "our DFT code", "energy_above_hull_meV_per_atom": 45, "magnetic_order": "antiferromagnetic"}, "run_times": {"this_property": ["Our DFT code, r²SCAN+U single point with Bader charges (20 atoms, 256 k-points, spin-polarised): 42 s on 16 vCPUs (Intel Xeon)."]}}